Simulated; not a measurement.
{"formula": "GaAl7N8", "space_group": "Cm", "property": "a dopant's or impurity's charge states, levels and formation energy", "of": {"defect": "As on N's site", "site": ["N", "2a", 0.8052, 0, 1]}, "series": ["Guests on N's site in GaAl7N8 (Cm)", "As on N's site in different crystals"], "results": {"r²SCAN": {"method": {"name": "r²SCAN supercell at one k-point, searched from several starting structures in PBEsol, corrected for its size, and set against HSE06's band edges, with the energies of the states that are stable or nearly so from a larger supercell of 128 atoms", "program": "VASP 6.6.1 for the supercells and the alignment of the band edges, and our DFT code for the host's permittivities, gap in HSE06 and competing phases, with our own scripts for the search, the relaxations and the size correction", "known_error": "As it's run here, against 16 measured levels of s and p elements on a site (12 in Si or Ge), this method was 0.09 eV off on average, or 7% of the gap (34% at worst), where guessing mid-gap is 31% off. That passed our mark. It gave no value for 2 more. The tests of the method as it's run here weren't blind: the calculation, and our rules for which values count, were refined after results on those cases had been seen, though nothing was fitted to them. Localised holes have come out as much as 0.8 eV too deep, which for Zn in Ga₂O₃ was 108% of the measured depth. Formation energies were checked only for 8 interstitial 3d metals in Si, and were 0.43 eV (16%) from measured ones on average, and mostly too low.", "formation_energies": "They are VASP's, all lowered by 0.17 eV, which is our DFT code's difference from it on single points at a charge of 0, each with its own elements. That is because VASP's PAW files here are lighter."}, "values": {"host_band_gap_in_HSE06_eV": 5.23, "stable_charges": [6, 2, 1, 0], "further_charges_may_be_stable": true, "transition_levels": [{"charges": "+6/+2", "above_valence_band_eV": 0.16, "below_conduction_band_eV": 5.07}, {"charges": "+2/+1", "above_valence_band_eV": null, "below_conduction_band_eV": null}, {"charges": "+1/0", "rests_on": "the carrier's orbital in the distorted cell without it, which avoids self-interaction", "above_valence_band_eV": 1.37, "below_conduction_band_eV": 3.86, "kind": "hole localised at the defect"}], "formation_energy_with_fermi_level_at_valence_band_top_eV": {"+6": 2.53, "+5": 3.68, "+3": 3.23, "+2": 3.15, "+1": 3.66, "0": 5.03, "-1": 10.52, "-2": 16.48}, "formation_energy_with_fermi_level_in_mid_gap_eV": 5.03, "growth_for_these_energies": {"favours_the_defect": "most", "chemical_potentials_from_elements_at_0_K_eV": {"As": -0.9, "N": -1.3}, "in_equilibrium_with": ["solid GaAs from the Materials Project", "solid GaN from the Materials Project"]}, "unpaired_electrons": {"+6": 0, "+2": 2, "+1": 1, "0": 0}}, "bader_charges": {"method": "Bader's partition of r²SCAN's density in our DFT code, on VASP's structures and spins, in units of e. They are usually much smaller than formal charges.", "by_the_cell's_charge": {"+6": {"guest": 1.29, "atom_that_it_replaces": -2.3, "nearest_neighbours": [{"element": "N", "count": 3, "mean_charge": -2.07, "in_the_perfect_crystal": -2.43}]}, "+2": {"guest": -1.21, "atom_that_it_replaces": -2.3, "nearest_neighbours": [{"element": "Ga", "count": 1, "mean_charge": 1.53, "in_the_perfect_crystal": 1.65}, {"element": "Al", "count": 3, "mean_charge": 2.46, "in_the_perfect_crystal": 2.5}]}, "0": {"guest": -2.01, "atom_that_it_replaces": -2.3, "nearest_neighbours": [{"element": "Ga", "count": 1, "mean_charge": 1.48, "in_the_perfect_crystal": 1.65}, {"element": "Al", "count": 3, "mean_charge": 2.45, "in_the_perfect_crystal": 2.5}]}}}, "second_code": {"method": "Our DFT code repeated the stable states in r²SCAN as single points on VASP's structures and spins, with its own PAW files and its own energies of the elements. It then searched each for a lower electronic state, with the spin free and the atoms held. The structures, the band edges, any change in a larger supercell and any hydrogen-like estimate are taken from the first calculation, so those aren't checked. For a localised carrier only the closed shell at its structure was repeated, since its energy is taken from that.", "levels_above_valence_band": {"(+6/+2)": {"VASP_eV": 0.16, "dft_eV": 0.19, "difference_as_percent_of_the_gap": 0.7}, "(+1/0)": {"VASP_eV": 1.37, "dft_eV": 1.34, "difference_as_percent_of_the_gap": -0.4}}, "formation_energy_from_the_elements_in_mid_gap": {"VASP_eV": 5.59, "dft_eV": 5.42, "difference_as_percent": -3.0}, "search_by_charge": {"+6": "It found no state more than 0.05 eV lower.", "+2": "It found no state more than 0.05 eV lower.", "0": "It found no state more than 0.05 eV lower."}}}, "HSE06": {"method": {"name": "HSE06 supercell at one k-point, with the atoms relaxed from where r²SCAN left them after a search in PBEsol, and corrected for its size, with r²SCAN's changes of energy in a larger supercell of 128 atoms", "program": "Our DFT code, after the semilocal runs in VASP 6.6.1, with our own scripts for the search, the relaxations and the size correction", "known_error": "As it's run here, against 18 measured levels of s and p elements on a site (13 in Si or Ge), this method was 0.08 eV off on average, or 9% of the gap (36% at worst), and mostly too high, where guessing mid-gap is 32% off. That passed our mark. The tests of the method as it's run here weren't blind: the calculation, and our rules for which values count, were refined after results on those cases had been seen, though nothing was fitted to them. It usually binds a localised hole less deeply than the study in r²SCAN does."}, "values": {"host_band_gap_eV": 5.23, "stable_charges": [6, 1, 0], "further_charges_may_be_stable": true, "transition_levels": [{"charges": "+6/+1", "above_valence_band_eV": 0.29, "below_conduction_band_eV": 4.94}, {"charges": "+1/0", "above_valence_band_eV": 1.19, "below_conduction_band_eV": 4.04}], "capture_of_a_carrier": {"charge_before": 1, "captures": "electron", "zero_phonon_line_eV": 4.04, "relaxation_energy_eV": 0.75, "mean_phonon_energy_meV": 69, "huang_rhys_factor": 10.9, "classical_barrier_to_nonradiative_capture_eV": 3.59, "emission_peak_if_radiative_eV": 3.28, "emission_width_at_300_K_eV": 0.57}}}, "DD-RSH-CAM": {"method": {"name": "DD-RSH-CAM supercell at one k-point, with the atoms relaxed from where r²SCAN left them after a search in PBEsol, and corrected for its size, with r²SCAN's changes of energy in a larger supercell of 128 atoms", "program": "Our DFT code, after the semilocal runs in VASP 6.6.1, with our own scripts for the search, the relaxations and the size correction", "known_error": "As it's run here, against 16 measured levels of s and p elements on a site (13 in Si or Ge), this method was 0.10 eV off on average, or 10% of the gap (42% at worst), and mostly too high, where guessing mid-gap is 31% off. That passed our mark. It gave no value for 2 more. The tests of the method as it's run here weren't blind: the calculation, and our rules for which values count, were refined after results on those cases had been seen, though nothing was fitted to them. Localised holes have come out over 1 eV too deep, which for Li in MgO is over 150% of the measured depth."}, "values": {"host_band_gap_eV": 5.99, "stable_charges": [6, 1, 0], "further_charges_may_be_stable": true, "transition_levels": [{"charges": "+6/+1", "above_valence_band_eV": 0.87, "below_conduction_band_eV": 5.12}, {"charges": "+1/0", "above_valence_band_eV": 1.71, "below_conduction_band_eV": 4.27}], "capture_of_a_carrier": {"charge_before": 1, "captures": "electron", "zero_phonon_line_eV": 4.27, "relaxation_energy_eV": 0.75, "mean_phonon_energy_meV": 69, "huang_rhys_factor": 10.8, "classical_barrier_to_nonradiative_capture_eV": 4.12, "emission_peak_if_radiative_eV": 3.52, "emission_width_at_300_K_eV": 0.58}}}}, "formation_energy_from_the_elements_in_mid_gap": {"about": "The guest comes from its element at 0 K, and any atom that it replaces returns to its own, so no compound limits their chemical potentials. The Fermi level is in the middle of HSE06's gap, and each method has its own lowest charge there. The elements have r²SCAN's structures and magnetic orders in each method, but for weak moments and moves worth under 0.05 eV, and any change that r²SCAN found in a larger supercell is added in each. Unless it's noted otherwise, the r²SCAN and rev-vdW-DF2 values are VASP's, shifted by our DFT code's difference from it on single points in r²SCAN. The HSE06 value comes from the same code and supercells as its levels, with no dispersion forces. The rev-vdW-DF2 value comes from single points in VASP on r²SCAN's structures and spins, at each charge within 0.5 eV of the lowest in r²SCAN. HSE06's and rev-vdW-DF2's formation energies haven't been checked against measurements.", "r²SCAN": {"program": "VASP, shifted towards our DFT code", "charge": 0, "energy_eV": 5.42}, "HSE06": {"program": "our DFT code", "charge": 0, "energy_eV": 5.17, "by_charge_with_fermi_level_at_valence_band_top_eV": {"+6": 2.53, "+1": 3.98, "0": 5.17}}, "rev-vdW-DF2": {"program": "VASP, shifted towards our DFT code", "charge": 0, "energy_eV": 5.49}, "agreement": {"on_the_sign": "they agree", "spread_eV": 0.32, "spread_as_percent_of_the_mean_size": 6}}, "explaining_quantities": {"about": "These are for the first supercell, and the charges that came out stable, except those whose energy is only an estimate. Each functional relaxes from the last one's structure, and stops once it's predicted to gain under 8 meV more (16 in r²SCAN, after its first step), so distances may be a few hundredths of an Å off its own minimum, or still the last one's. One k-point can split bonds that should be equal, by as much as 6% for a soft centre in a narrow gap, and so a splitting of that size doesn't show a real distortion. A guest's move off its site may be false too. Orbitals are Kohn–Sham ones at the supercell's one k-point, which misses the band edges, and count from that functional's own valence-band top with no correction for the cell's charge, so they aren't transition levels. The nearest atoms needn't all be bonded.", "host_band_edges_on_r²SCAN's_structure_with_the_mean_potentials_aligned": {"r²SCAN": {"valence_band_top_eV": 0.0, "conduction_band_bottom_eV": 4.48}, "HSE06": {"valence_band_top_eV": -0.63, "conduction_band_bottom_eV": 4.59}}, "host_static_permittivity_in_r²SCAN_principal_values": [8.0, 8.0, 9.3], "r²SCAN": {"moments_and_shares": "within VASP's atomic spheres", "nearest_atoms_of_the_replaced_atom_Å": {"Al": [1.89, 1.89, 1.89], "Ga": [1.95]}, "by_charge": {"+6": {"nearest_atoms_Å": {"N": [2.01], "Al": [2.57]}, "guest_off_its_site_Å": 1.55, "largest_move_of_a_host_atom_Å": 1.78, "the_cell's_moment_μB": 0, "highest_filled_orbital": {"eV": -0.17, "percent_on_the_guest": 0}, "lowest_empty_orbital": {"eV": 3.34, "percent_on_the_guest": 27}}, "+2": {"nearest_atoms_Å": {"Al": [2.28, 2.32, 2.33], "Ga": [2.39]}, "guest_off_its_site_Å": 0.08, "largest_move_of_a_host_atom_Å": 0.5, "the_cell's_moment_μB": 2, "moment_on_the_guest_μB": 0.54, "highest_filled_orbital": {"eV": 0.17, "percent_on_the_guest": 36}, "lowest_empty_orbital": {"eV": 0.76, "percent_on_the_guest": 41}}, "+1": {"nearest_atoms_Å": {"Al": [2.25, 2.3, 2.31], "Ga": [2.27]}, "guest_off_its_site_Å": 0.1, "largest_move_of_a_host_atom_Å": 0.4, "percent_of_the_trapped_carrier_on_the_guest": 46}, "0": {"nearest_atoms_Å": {"Al": [2.21, 2.22, 2.22], "Ga": [2.24]}, "guest_off_its_site_Å": 0.04, "the_cell's_moment_μB": 0, "highest_filled_orbital": {"eV": 0.66, "percent_on_the_guest": 31}, "lowest_empty_orbital": {"eV": 5.39, "percent_on_the_guest": 1}}}}, "HSE06": {"moments_and_shares": "Hirshfeld's and Voronoi's, in our DFT code", "nearest_atoms_of_the_replaced_atom_Å": {"Al": [1.89, 1.89, 1.89], "Ga": [1.95]}, "by_charge": {"+6": {"nearest_atoms_Å": {"N": [1.89, 1.89], "Al": [2.58]}, "guest_off_its_site_Å": 1.49, "largest_move_of_a_host_atom_Å": 1.77, "the_cell's_moment_μB": 0, "highest_filled_orbital": {"eV": -0.18, "percent_on_the_guest": 0}, "lowest_empty_orbital": {"eV": 4.23, "percent_on_the_guest": 18}}, "+1": {"nearest_atoms_Å": {"Al": [2.26, 2.26, 2.26], "Ga": [2.39]}, "guest_off_its_site_Å": 0.02, "largest_move_of_a_host_atom_Å": 0.46, "the_cell's_moment_μB": 1, "moment_on_the_guest_μB": 0.4, "highest_filled_orbital": {"eV": 0.6, "percent_on_the_guest": 34}, "lowest_empty_orbital": {"eV": 1.8, "percent_on_the_guest": 39}}, "0": {"nearest_atoms_Å": {"Al": [2.23, 2.23, 2.23], "Ga": [2.25]}, "guest_off_its_site_Å": 0.04, "largest_move_of_a_host_atom_Å": 0.34, "the_cell's_moment_μB": 0, "highest_filled_orbital": {"eV": 0.79, "percent_on_the_guest": 32}, "lowest_empty_orbital": {"eV": 6.11, "percent_on_the_guest": 1}}}}, "DD-RSH-CAM": {"moments_and_shares": "Hirshfeld's and Voronoi's, in our DFT code", "nearest_atoms_of_the_replaced_atom_Å": {"Al": [1.89, 1.89, 1.89], "Ga": [1.95]}, "by_charge": {"+6": {"nearest_atoms_Å": {"Al": [2.58]}, "guest_off_its_site_Å": 1.51, "largest_move_of_a_host_atom_Å": 1.78, "the_cell's_moment_μB": 0, "highest_filled_orbital": {"eV": -0.2, "percent_on_the_guest": 1}, "lowest_empty_orbital": {"eV": 5.19, "percent_on_the_guest": 17}}, "+1": {"nearest_atoms_Å": {"Al": [2.26, 2.26, 2.26], "Ga": [2.41]}, "guest_off_its_site_Å": 0.02, "largest_move_of_a_host_atom_Å": 0.47, "the_cell's_moment_μB": 1, "moment_on_the_guest_μB": 0.41, "highest_filled_orbital": {"eV": 0.68, "percent_on_the_guest": 36}, "lowest_empty_orbital": {"eV": 2.68, "percent_on_the_guest": 40}}, "0": {"nearest_atoms_Å": {"Al": [2.24, 2.24, 2.24], "Ga": [2.26]}, "guest_off_its_site_Å": 0.05, "largest_move_of_a_host_atom_Å": 0.35, "the_cell's_moment_μB": 0, "highest_filled_orbital": {"eV": 0.91, "percent_on_the_guest": 34}, "lowest_empty_orbital": {"eV": 6.96, "percent_on_the_guest": 1}}}}}, "structure": {"host": {"relaxed_in": "r²SCAN", "relaxed_by": "our DFT code", "cell": {"a": 10.019, "b": 6.231, "c": 7.364, "beta": 132.87}, "sites": [["Ga", "2a", 0, 0, 0], ["Al", "2a", 0.0854, 0, 0.6667], ["Al", "2a", 0.5012, 0, 0.0005], ["Al", "2a", 0.5827, 0, 0.666], ["Al", "4b", 0.2511, 0.2502, 0.5008], ["Al", "4b", 0.3348, 0.2494, 0.1681], ["N", "2a", 0.3109, 0, 0.0007], ["N", "2a", 0.3929, 0, 0.6667], ["N", "2a", 0.8052, 0, 1], ["N", "2a", 0.8928, 0, 0.6602], ["N", "4b", 0.0613, 0.2506, 0.5008], ["N", "4b", 0.1471, 0.2548, 0.1709]], "starting_structure": "an ordered model of a disordered alloy, made by putting other elements into a structure from the Materials Project or the Crystallography Open Database and relaxing it with the learned potential PET-OMat"}, "defect_in_r²SCAN": {"supercell_vectors_Å": [[-5.009, -6.231, -5.396], [5.009, -6.231, 5.396], [-5.01, -6.231, 5.398]], "the_16_nearest_atoms_from_the_guest_by_charge_Å": {"+6": [["N", -0.29, -1.44, -1.17], ["N", -0.29, 1.45, -1.17], ["N", 1.99, 0.0, -0.29], ["Al", -1.86, 0.0, -1.77], ["Al", 1.74, -1.66, -1.24], ["Al", 1.73, 1.66, -1.24], ["Ga", 2.24, 0.0, 1.63], ["N", -3.02, 0.0, -0.36], ["Al", -0.88, -3.13, -0.27], ["Al", -0.89, 3.13, -0.27], ["Al", -0.95, -1.82, 2.57], ["Al", -0.96, 1.82, 2.57], ["N", -0.24, 3.13, 1.51], ["N", -0.24, -3.13, 1.51], ["Al", -0.72, 1.64, -3.12], ["Al", -0.72, -1.64, -3.13]], "+2": [["Al", -0.74, 0.0, -2.16], ["Al", -0.74, -1.86, 1.18], ["Al", -0.74, 1.87, 1.18], ["Ga", 2.39, 0.0, 0.02], ["Al", -3.11, 0.0, 0.03], ["N", -0.01, -3.14, 0.05], ["N", -2.55, -1.55, 0.98], ["N", -0.01, 3.14, 0.04], ["N", -2.55, 1.55, 0.98], ["N", -2.59, 0.0, -1.81], ["N", 0.0, -1.59, -2.75], ["N", 0.0, 1.59, -2.75], ["N", 2.58, 0.0, -1.86], ["N", 2.56, 1.62, 0.99], ["N", 2.56, -1.62, 0.99], ["N", 0.0, -1.61, 2.83]], "+1": [["Al", -0.77, 0.0, -2.11], ["Ga", 2.27, 0.01, 0.04], ["Al", -0.78, -1.82, 1.17], ["Al", -0.77, 1.83, 1.18], ["Al", -3.1, 0.0, 0.05], ["N", -0.03, -3.12, 0.07], ["N", -0.03, 3.13, 0.07], ["N", -0.02, -1.58, -2.73], ["N", -0.02, 1.59, -2.73], ["N", -2.59, 1.57, 1.01], ["N", -2.62, 0.01, -1.81], ["N", 2.6, 0.01, -1.86], ["N", -2.6, -1.56, 1.01], ["N", 2.58, -1.62, 1.01], ["N", 2.58, 1.64, 1.01], ["N", -0.02, -1.6, 2.84]], "0": [["Al", -0.69, -1.81, 1.07], ["Al", -0.69, 1.81, 1.07], ["Al", -0.7, 0.0, -2.11], ["Ga", 2.24, 0.0, 0.01], ["Al", -3.02, 0.0, 0.02], ["N", -2.55, 1.58, 0.97], ["N", -2.55, -1.58, 0.97], ["N", -2.57, 0.0, -1.86], ["N", 0.01, -3.2, 0.03], ["N", 0.01, 3.2, 0.03], ["N", 0.02, 1.59, -2.78], ["N", 0.02, -1.59, -2.78], ["N", 0.02, 1.62, 2.78], ["N", 0.02, -1.62, 2.78], ["N", 2.63, 1.63, 0.96], ["N", 2.63, -1.63, 0.97]]}}}, "notes": {"on all the methods": ["Charges from +6 to −2 were calculated, in a supercell of 64 atoms whose images lie 9.6 Å apart. There, at one mean-value k-point, away from Γ, VASP relaxed 268 defect structures with PBEsol, and then, with r²SCAN, the best at each charge that the defect held. A relaxation stops, often at its first step in the second functional, once it is predicted to gain under 4 meV more in the first or 8 meV in the second (16 after its first step), and that gain is counted. One that runs out of steps may have up to 50 meV left. The size correction (after Kumagai and Oba) uses a static permittivity of 8.0 to 9.3 by axis. Of the structures in PBEsol, 32 began from random distortions on the reported site, at charges of +6, +3, +2, +1, 0 and −1. Where PBEsol left other forms near the best there, the lowest few were relaxed in r²SCAN too. Last, ten in PBEsol began from the best structure of a nearby charge. That stage found no clearly lower state that is counted. Since the first supercell's size can decide between close structures, three more of them, at a charge of +6, were relaxed in r²SCAN in a larger one too. So were two that came of relaxing a winner's structure at a nearby charge in the first supercell, at charges of +5 and +4. For the charge +6 such a structure lies 0.82 eV (16% of HSE06's gap) below the earlier choice there, and 0.02 eV above it in the first supercell. It takes that one's place in both cells. For the charge +5 such a structure lies 0.41 eV (8% of HSE06's gap) below the earlier choice there, and 0.31 eV below it in the first supercell. It began from a structure that had won at +6, and takes the earlier one's place in both cells. A structure that was replaced didn't go on to the hybrids, in which it could be the lower. Each of three sites of N had its own search through the charges. The numbers here are for the site N3, on which the defect costs least in r²SCAN, to within 0.1 eV, in mid-gap. Of the six sites that N has, only three were calculated.", "The levels on the other sites are only for information, and are from r²SCAN's energies in the first supercell, counted from HSE06's valence-band top. On N6 it costs 0.02 eV less in mid-gap, and has (+6/+3) at 0.26 eV; (+3/+2) at 0.38 eV; (+2/+1) unsettled at 0.77 eV; (+1/0) at 1.36 eV. On N5 it costs 0.18 eV more in mid-gap, and has (+6/+2) at 0.33 eV; (+2/+1) unsettled at 0.71 eV; (+1/0) at 1.31 eV.", "No charge more positive than +6 was calculated, though it may reach one, so a level may be missing, and the formation energy too high.", "An electron that might trap itself beside it wasn't sought.", "Only the nearest neighbours are listed, so longer bonds may be left out.", "An element's sites are numbered in the order in which the structure lists them.", "Every value leaves out spin–orbit coupling, which in r²SCAN hardly changes the host's gap.", "The host was relaxed with its symmetry kept. On a coarser k-mesh that both codes took, VASP's gap with the supercell's PAW files differs from our DFT code's in HSE06 by −0.008 eV (−0.2%), and in DD-RSH-CAM by −0.045 eV (−0.7%). The conduction-band bottom is set by our DFT code's gap, so depths below it from VASP's cells would change by as much against VASP's own.", "DD-RSH-CAM's share of exact exchange comes from the electronic permittivity in r²SCAN, and wasn't made self-consistent. Fitted to the screening in the random-phase approximation on r²SCAN's bands, its inverse range is 1.44 Å⁻¹.", "The search can still miss a lower structure. In 91 settled defects of a random sample, twelve further random starting structures at each charge that they held lowered the least energy at some Fermi level by over 0.1 eV in 11, in r²SCAN's first supercell. The median of those falls was 0.4 eV (17% of the gap), and the largest 1.9 eV. Counting unstable charges too, 27 of 424 states fell by over 0.1 eV. This record's values include no such further random structures.", "To scale any error here, 0.1 eV is 1.9% of this crystal's gap in HSE06. The tests and other runs of ours that the methods' notes cite mostly used earlier builds of the programs."], "on r²SCAN": ["Aligned by the mean electrostatic potential, HSE06's valence-band top lies 0.63 eV below r²SCAN's, and its conduction-band bottom 0.11 eV above r²SCAN's, whose gap is 4.48 eV with the supercell's settings. Unless it is said below, a deep level stays put while those edges move, so its depth changes by that edge's shift.", "With r²SCAN, VASP also relaxed the states that are stable or nearly so in a larger supercell, of 128 atoms whose images lie 11.8 Å apart, and corrected them likewise. That changed their energies by +0.22 eV at +6, +0.86 eV at +5, +0.48 eV at +4, +0.06 eV at +3, +0.04 eV at +2, −0.04 eV at +1, −0.11 eV at +1 with the hole trapped, +0.03 eV at 0 and +0.06 eV at −1. The results include those changes, while the structures are the first cell's. Any other charge takes the change of the nearest one that was repeated without a trapped carrier, or of that one's earlier structure where the larger cell chose another. Counting from the valence-band top, and with the structures that the larger cell chose, the first cell alone gave (+6/+2) at 0.20 eV; (+2/+1) at 0.64 eV; (+1/0) at 1.25 eV. A still larger cell might move (+1/0) by up to as much again, either way.", "The level (+6/+2) takes more than one electron at once (negative U), and there the charge +5 lies 1.00 eV higher, +4 lies 1.02 eV higher and +3 lies 0.24 eV higher. The level (+2/+1) isn't settled, since if the localised hole comes out too deep, it comes out too near the valence band. The crossing (+2/0) doesn't depend on that, and lies 0.94 eV above the valence-band top. At the level (+1/0) the hole is localised on a single As (one with 3 Al and 1 Ga neighbours). Its energy is taken from the orbital that it empties, in the distorted cell with that orbital filled, since r²SCAN would spread it out, and moves with the valence-band top from r²SCAN to HSE06. No negative state was found to be stable in the gap (though the crossing (0/−1) lies only 0.26 eV inside the conduction band).", "At a charge of 0, it has 3 Al at 2.22 Å and 1 Ga at 2.24 Å, where N had 3 Al at 1.89 Å and 1 Ga at 1.95 Å. At a charge of +2, with two unpaired electrons and 39% of the atoms' spin on one As, it has 3 Al at 2.28 to 2.33 Å and 1 Ga at 2.39 Å, where N had 3 Al at 1.89 Å and 1 Ga at 1.95 Å. At a charge of +1 the defect has the localised hole. 46% of its orbital is on one As, with 20% in all on two N nearby. The As's 3 bonds to Al, of 2.22 Å, lengthen by between 0.03 and 0.09 Å, and its bond to Ga, of 2.24 Å, lengthens by 0.03 Å.", "These energies put the crystal 2 meV per atom above its competing phases of other formulas, which is within the functional's error, so it is taken as level with them, which narrows the chemical potentials' range or fixes them.", "The following capture's numbers are only for information, and aren't settled, since the carrier is loosely trapped, and in an earlier test in GaN such a one's emission came out 0.8 eV too low, or 23% of its gap. At a charge of +1 the defect can capture an electron from the conduction-band bottom, which frees 3.86 eV. The atoms then move, by 1.2 amu^½ Å in mass-weighted distance, and give 0.69 eV to phonons, so the emission peaks at 3.18 eV. That relaxation includes its change of +0.10 eV from the first supercell to the larger one in r²SCAN, since that cell changed the two charges' energies unequally. Of the first supercell's 0.59 eV, 0.23 eV is the correction for the cell's size, mostly for the ions' polarisation beyond it. The motion and its forces are only those within the cell. By the forces that set off that motion, the phonons' mean energy is 77 meV, and so the Huang–Rhys factor is 8.9. That makes the band 0.54 eV wide at half its height in the cold, and 0.57 eV at 300 K. The two states' parabolas cross 3.7 eV up, which is the classical barrier to capture without light. Any error in HSE06's gap passes into these energies.", "That near the valence-band top, and at so high a charge, (+6/+2) may not lie in the gap at all, given the error of the correction for the cell's size. At a charge of +6 the correction for the cell's size is 7.8 eV. It takes the charge as a point, and hasn't been tested here at so high a charge, so what rests on that state is less sure than usual.", "These numbers aren't settled, and are only for information. Counted from the valence-band top, the runs put the level (+2/+1) at 0.51 eV.", "With the Fermi level at the valence-band top, the formation energy is 3.86 eV at a charge of +4. By these runs that charge is never stable.", "N₂ is taken as no richer than at 1000 K and 1 bar, and all else is at 0 K.", "The size correction reaches 7.8 eV in the first supercell, so the energy at a charge of +6, +5 and +3 is less sure. The level (+6/+2) lies inside r²SCAN's own valence band, and would leave the gap if it moved with that edge to HSE06's. In GaN, two holes that spread as far over their neighbours as this one still came out about 0.2 eV too deep, or 6% of its gap, in the larger supercell. HSE06 often makes so wide a gap too narrow, by a few tenths of an eV or, in the widest, by over 2 eV, so levels may lie further from one edge or both than is given, and one just inside the true gap may be missed. The edges' error also passes into the formation energies of charged states, and of those with a shallow or localised carrier.", "The chemical potentials rest on energies at 0 K in r²SCAN, by our DFT code, of the elements, the host and any competing phases, each relaxed within its symmetry and searched for lower magnetic states in small cells. Those phases were picked from lists of known and predicted crystals by earlier calculations and learned potentials' estimates, so one may have been missed. Unmeasured cells that seem to be only the host with a little of the guest weren't counted.", "The formation energy depends only on the difference between the two chemical potentials, and other pairs may give the same."], "on HSE06": ["Our DFT code then relaxed the perfect cell and ten of the defect's structures in HSE06, on the same lattice. The perfect cell's atoms moved by up to 0.01 Å, which gained 0.01 eV, and the defect's structures were given the same moves beforehand. The valence-band top and the gap of 5.23 eV are HSE06's by our DFT code for the crystal's own cell, whose atoms were relaxed likewise, but on a k-mesh and with its symmetry kept. That hardly changed the gap.", "At each structure's end our DFT code searched for a lower electronic state, with the net spin free. The atoms were held in that search, so it can miss a state that is lower only once they have moved. For the states that count it found none more than 0.03 eV lower.", "With r²SCAN, VASP also relaxed the states that are stable or nearly so in a larger supercell, of 128 atoms whose images lie 11.8 Å apart, and corrected them likewise. That changed their energies by +0.22 eV at +6, +0.86 eV at +5, +0.48 eV at +4, +0.06 eV at +3, +0.04 eV at +2, −0.11 eV at +1, +0.03 eV at 0 and +0.06 eV at −1. HSE06 wasn't run in that cell, and its energies at those charges are given the same changes. A still larger cell might move a level by up to as much again, either way. Any other charge takes the change of the nearest one that was repeated without a trapped carrier, or of that one's earlier structure where the larger cell chose another. Where its own hole is spread and not trapped, that state takes the change of the one without it.", "As the Fermi level rises through the gap, the defect's charge goes from +6 to +1, then 0. (+6/+1) lies 0.29 eV above the valence-band top and 4.94 eV below the conduction-band bottom. It takes more than one electron at once (negative U), and there the charge +5 lies 1.05 eV higher, +4 lies 0.96 eV higher, +3 lies 0.54 eV higher and +2 lies 0.00 eV higher. (+1/0) lies 1.19 eV above the valence-band top and 4.04 eV below the conduction-band bottom. No negative state was found to be stable in the gap (though the crossing (0/−1) lies only 0.25 eV inside the conduction band).", "Counting from the valence-band top, the study from r²SCAN's energies, in the same gap, has (+6/+2) at 0.16 eV; (+2/+1) unsettled at 0.51 eV; (+1/0) at 1.37 eV. That study's energy at a charge of +1 isn't plain r²SCAN's, whose self-interaction tends to spread a carrier. The trapped hole's energy is taken from its orbital, as calculated in the same structure without that carrier.", "At a charge of 0, it has 3 Al at 2.23 Å and 1 Ga at 2.25 Å, where N had 3 Al at 1.89 Å and 1 Ga at 1.95 Å. At a charge of +1, with one unpaired electron and 39% of the atoms' spin on one As, it has 3 Al at 2.26 Å and 1 Ga at 2.39 Å, where N had 3 Al at 1.89 Å and 1 Ga at 1.95 Å. At a charge of +6, it has 3 N at 1.89 Å, where N had 3 Al at 1.89 Å and 1 Ga at 1.95 Å (of which 1 Ga is now 2.83 Å away and 3 Al are now 2.58 to 3.22 Å away), and lies 1.5 Å off the site, and one Al atom has moved 1.8 Å away from the defect's site.", "The defect's own relaxation in HSE06 gained 0.21 eV at +6, 0.03 eV at +5, 0.05 eV at +4, 0.05 eV at +3, 0.03 eV at +2, 0.02 eV at +1, 0.02 eV at 0, 0.02 eV at −1 and 0.02 eV at −2. With self-interaction taken out, the study in r²SCAN traps a hole 1.37 eV from the valence-band top, at a charge of +1. Methods can differ by half an eV or more on such a carrier, even on one structure.", "At a charge of +1 the defect can capture an electron from the conduction-band bottom, which frees 4.04 eV. The atoms then move, by 1.3 amu^½ Å in mass-weighted distance, and give 0.75 eV to phonons, so the emission peaks at 3.28 eV. That relaxation includes its change of +0.10 eV from the first supercell to the larger one in r²SCAN, since that cell changed the two charges' energies unequally. Of the first supercell's 0.65 eV, 0.23 eV is the correction for the cell's size, mostly for the ions' polarisation beyond it. The motion and its forces are only those within the cell. By the forces that set off that motion, the phonons' mean energy is 69 meV, and so the Huang–Rhys factor is 11. That makes the band 0.53 eV wide at half its height in the cold, and 0.57 eV at 300 K. The two states' parabolas cross 3.6 eV up, which is the classical barrier to capture without light. Any error in HSE06's gap passes into these energies. Stiff modes rule the phonons' mean energy, so the Huang–Rhys factor is a lower bound. This hybrid's light, as it's calculated here, wasn't checked against measurement.", "That near the valence-band top, and at so high a charge, (+6/+1) may not lie in the gap at all, given the error of the correction for the cell's size. At a charge of +6 the correction for the cell's size is 6.4 eV. It takes the charge as a point, and hasn't been tested here at so high a charge, so what rests on that state is less sure than usual.", "HSE06 often makes so wide a gap too narrow, by a few tenths of an eV or, in the widest, by over 2 eV, so levels may lie further from one edge or both than is given, and one just inside the true gap may be missed."], "on DD-RSH-CAM": ["Our DFT code then relaxed the perfect cell and ten of the defect's structures in DD-RSH-CAM, on the same lattice. The perfect cell's atoms moved by up to 0.01 Å, which gained 0.00 eV, and the defect's structures were given the same moves beforehand. The valence-band top and the gap of 5.99 eV are DD-RSH-CAM's by our DFT code for the crystal's own cell, whose atoms were relaxed likewise, but on a k-mesh and with its symmetry kept. That hardly changed the gap. DD-RSH-CAM's share of exact exchange falls from 100% at short range to 23% at long range, which is the inverse of the crystal's electronic permittivity, and is half way between at 0.3 Å.", "At each structure's end our DFT code searched for a lower electronic state, with the net spin free. The atoms were held in that search, so it can miss a state that is lower only once they have moved. For the states that count it found none more than 0.03 eV lower.", "With r²SCAN, VASP also relaxed the states that are stable or nearly so in a larger supercell, of 128 atoms whose images lie 11.8 Å apart, and corrected them likewise. That changed their energies by +0.22 eV at +6, +0.86 eV at +5, +0.48 eV at +4, +0.06 eV at +3, +0.04 eV at +2, −0.11 eV at +1, +0.03 eV at 0 and +0.06 eV at −1. DD-RSH-CAM wasn't run in that cell, and its energies at those charges are given the same changes. A still larger cell might move a level by up to as much again, either way. Any other charge takes the change of the nearest one that was repeated without a trapped carrier, or of that one's earlier structure where the larger cell chose another. Where its own hole is spread and not trapped, that state takes the change of the one without it.", "As the Fermi level rises through the gap, the defect's charge goes from +6 to +1, then 0. (+6/+1) lies 0.87 eV above the valence-band top and 5.12 eV below the conduction-band bottom. It takes more than one electron at once (negative U), and there the charge +5 lies 1.21 eV higher, +4 lies 0.87 eV higher, +3 lies 0.68 eV higher and +2 lies 0.07 eV higher. (+1/0) lies 1.71 eV above the valence-band top and 4.27 eV below the conduction-band bottom. No negative state was found to be stable in the gap (though the crossing (0/−1) lies only 0.08 eV inside the conduction band).", "Counting from the valence-band top, the study from r²SCAN's energies, in HSE06's gap of 5.2 eV, has (+6/+2) at 0.16 eV; (+2/+1) unsettled at 0.51 eV; (+1/0) at 1.37 eV. That puts (+6/+2) 5.07 eV and (+1/0) 3.86 eV below HSE06's conduction-band bottom. That study's energy at a charge of +1 isn't plain r²SCAN's, whose self-interaction tends to spread a carrier. The trapped hole's energy is taken from its orbital, as calculated in the same structure without that carrier.", "At a charge of 0, it has 3 Al at 2.24 Å and 1 Ga at 2.26 Å, where N had 3 Al at 1.89 Å and 1 Ga at 1.95 Å. At a charge of +1, with one unpaired electron and 40% of the atoms' spin on one As, it has 3 Al at 2.26 Å and 1 Ga at 2.41 Å, where N had 3 Al at 1.89 Å and 1 Ga at 1.95 Å. At a charge of +6, it has 3 N at 1.87 Å, where N had 3 Al at 1.89 Å and 1 Ga at 1.95 Å (of which 1 Ga is now 2.85 Å away and 3 Al are now 2.58 to 3.25 Å away), and lies 1.5 Å off the site, and one Al atom has moved 1.8 Å away from the defect's site.", "The defect's own relaxation in DD-RSH-CAM gained 0.30 eV at +6, 0.05 eV at +5, 0.31 eV at +4, 0.10 eV at +3, 0.06 eV at +2, 0.04 eV at +1, 0.03 eV at 0, 0.03 eV at −1 and 0.03 eV at −2. With self-interaction taken out, the study in r²SCAN traps a hole 1.37 eV from the valence-band top, at a charge of +1. Methods can differ by half an eV or more on such a carrier, even on one structure.", "At a charge of +1 the defect can capture an electron from the conduction-band bottom, which frees 4.27 eV. The atoms then move, by 1.3 amu^½ Å in mass-weighted distance, and give 0.75 eV to phonons, so the emission peaks at 3.52 eV. That relaxation includes its change of +0.10 eV from the first supercell to the larger one in r²SCAN, since that cell changed the two charges' energies unequally. Of the first supercell's 0.65 eV, 0.23 eV is the correction for the cell's size, mostly for the ions' polarisation beyond it. The motion and its forces are only those within the cell. By the forces that set off that motion, the phonons' mean energy is 69 meV, and so the Huang–Rhys factor is 11. That makes the band 0.54 eV wide at half its height in the cold, and 0.58 eV at 300 K. The two states' parabolas cross 4.1 eV up, which is the classical barrier to capture without light. Any error in DD-RSH-CAM's gap passes into these energies. Stiff modes rule the phonons' mean energy, so the Huang–Rhys factor is a lower bound. This hybrid's light, as it's calculated here, wasn't checked against measurement.", "At a charge of +6 the correction for the cell's size is 6.5 eV. It takes the charge as a point, and hasn't been tested here at so high a charge, so what rests on that state is less sure than usual."]}, "run_times": ["HSE06 single point, with a search for lower states, in our DFT code, 2 runs (64 atoms): 99 to 219 s each on 8 vCPUs (AMD EPYC, Intel Xeon).", "HSE06 relaxation, with a search for lower states, in our DFT code, 12 runs (64 atoms): 53 to 837 s each on 8 vCPUs (AMD EPYC, Intel Xeon).", "HSE06 band edges of the host in our DFT code (16 atoms): 16 s on 16 vCPUs (AMD EPYC).", "HSE06 relaxation of the host's own cell in our DFT code (16 atoms): 155 s on 8 vCPUs (Intel Xeon).", "HSE06 band edges of the host in our DFT code (16 atoms): 84 s on 8 vCPUs (Intel Xeon).", "DD-RSH-CAM single point, with a search for lower states, in our DFT code, 2 runs (64 atoms): 99 to 124 s each on 8 vCPUs (AMD EPYC, Intel Xeon).", "DD-RSH-CAM relaxation, with a search for lower states, in our DFT code, 12 runs (64 atoms): 70 to 1,103 s each on 8 vCPUs (AMD EPYC, Intel Xeon).", "DD-RSH-CAM band edges of the host in our DFT code (16 atoms): 28 s on 16 vCPUs (AMD EPYC).", "DD-RSH-CAM relaxation of the host's own cell in our DFT code (16 atoms): 94 s on 8 vCPUs (AMD EPYC).", "DD-RSH-CAM band edges of the host in our DFT code (16 atoms): 79 s on 8 vCPUs (AMD EPYC).", "HSE06 single point of a reference in our DFT code, 2 runs (2 atoms): 8 to 65 s each on 8 vCPUs (AMD EPYC).", "r²SCAN single point, with a search for lower states, in our DFT code, 5 runs (64 atoms): 20 to 194 s each on 8 vCPUs (AMD EPYC, Intel Xeon).", "r²SCAN single point of a reference in our DFT code, 2 runs (2 atoms): 3 to 7 s each on 8 vCPUs (AMD EPYC)."]}